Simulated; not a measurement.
{"material": "Si/Si₀.₅Ge₀.₅ on Si₀.₇₅Ge₀.₂₅(001)", "family": "junctions of silicon, germanium and tin", "design": {"substrate": "Si0.75Ge0.25", "face": "001", "first": "Si", "second": "Si0.5Ge0.5"}, "junction": "Si/Si₀.₅Ge₀.₅ on Si₀.₇₅Ge₀.₂₅(001)", "substrate": "Si0.75Ge0.25", "face": "001", "method": "VASP. Each layer is strained to the substrate's lattice and relaxed in r²SCAN+rVV10. Its band edges are HSE06's, plus the shift that spin–orbit coupling gives the valence edge in r²SCAN. A superlattice of the two, relaxed in r²SCAN, lines them up. An alloy's conduction edge is the centre of its lowest unfolded valley. Its valence edge comes from the centre of its cell's three top levels, split again by the standard three-band formula, with its parents' calculated splitting under this strain and the cell's own strength of spin–orbit coupling.", "check_against_measurements": {"summary": "Against 19 measured junctions on (001), the barrier for holes missed by 0.10 eV on average, which passed narrowly. Most were measured by only one laboratory each, 17 have pure silicon as one side, and only three differ in tin, by up to 10%. The four barriers for electrons all join silicon to alloys with at most 35% germanium, so those in germanium-rich or tin alloys are unchecked, as are junctions of germanium with its tin alloys, the (110) face and the gaps.", "properties": {"barrier for holes": {"bar": "met", "least_change_taken_as_resolved": "0.2 eV"}, "barrier for electrons": {"bar": "missed, with only four measured junctions against the six needed, though those were 0.05 eV off on average", "least_change_taken_as_resolved": "0.2 eV"}}}, "limits": "The atoms are at rest and the interfaces abrupt. Each layer is taken as coherent and uniform, whether or not it could be grown so. This method's gaps are mostly too small, by up to about 0.3 eV in cubic III–V compounds, 0.5 in cubic II–VI ones and 0.9 in ZnO, so it can close a narrow gap that is really open. Against the centre of the top levels in cells of 256 atoms, in r²SCAN without spin–orbit coupling, an alloy's valence edge was mostly within 0.04 eV, but up to 0.12 too low in alloys of very unlike anions, whose highest, partly localised level lay up to 0.18 above it. The small cell also mixes the valleys, so the conduction edge can lie 0.3 eV above the cell's lowest level, and is then uncertain by about 0.1.", "definition": "A barrier is the step in energy that a carrier meets in passing from the first layer into the second, as the mean of the superlattice's two interfaces. For electrons it is the second layer's conduction edge less the first's, and for holes the first layer's valence edge less the second's.", "barriers_eV": {"HSE06": {"electrons": 0.338, "holes": -0.342}, "HSE06 with spin–orbit coupling": {"electrons": 0.338, "holes": -0.397}}, "alignment_as_calculated": "of type II, with electrons in the first layer and holes in the second, whose edges lie 0.56 eV apart", "first_layer": {"material": "Si", "cell": "four atoms", "unstrained_a_by_Vegards_law_A": 5.432, "mean_strain_in_plane_percent": 0.99, "strain_along_growth_axis_percent": -0.77, "mean_tensile_stress_in_plane_GPa": 1.8, "mean_bond_lengths_A": {"Si–Si": 2.362}, "band_gap_eV": {"HSE06": 0.964, "HSE06 with spin–orbit coupling": 0.961}, "HSE06_valleys_above_conduction_edge_eV": {"Δ": [0.16, 0.16, 0.0], "X": [0.31, 0.31, 0.16], "L": [1.12, 1.12, 1.12, 1.12], "Γ": [2.22]}, "r2SCAN_splitting_of_top_two_valence_bands_eV": 0.117, "structure_before_relaxing": {"cell_A": [[3.879, 0.0, 0.0], [0.0, 3.879, 0.0], [0.0, 0.0, 5.382]], "symbols": ["Si", "Si", "Si", "Si"], "positions_A": [[0.0, 0.0, 0.673], [1.94, 0.0, 2.018], [1.94, 1.94, 3.364], [0.0, 1.94, 4.709]]}, "structure_after_relaxing": {"cell_A": [[3.879, 0.0, 0.0], [0.0, 3.879, 0.0], [0.0, 0.0, 5.39]], "symbols": ["Si", "Si", "Si", "Si"], "positions_A": [[-0.0, 0.0, 0.674], [1.94, -0.0, 2.021], [1.94, 1.94, 3.369], [0.0, 1.94, 4.716]]}}, "second_layer": {"material": "Si0.5Ge0.5", "cell": "one special quasirandom structure of 32 atoms", "unstrained_a_by_Vegards_law_A": 5.541, "mean_strain_in_plane_percent": -0.99, "strain_along_growth_axis_percent": 0.48, "mean_tensile_stress_in_plane_GPa": -1.4, "mean_bond_lengths_A": {"Ge–Ge": 2.429, "Si–Ge": 2.387, "Si–Si": 2.349}, "band_gap_eV": {"HSE06": 0.961, "HSE06 with spin–orbit coupling": 0.902}, "HSE06_valleys_above_conduction_edge_eV": {"Δ": [0.0, 0.0, 0.11], "X": [0.15, 0.15, 0.23], "L": [0.51, 0.51, 0.51, 0.51], "Γ": [1.64]}, "splitting_of_top_two_valence_bands_from_its_parents_under_this_strain_eV": 0.067, "small_cells_own_highest_level_above_the_valence_edge_eV": 0.002, "structure_before_relaxing": {"cell_A": [[7.758, 0.0, 0.0], [0.0, 7.758, 0.0], [0.0, 0.0, 11.186]], "symbols": ["Ge", "Si", "Ge", "Ge", "Ge", "Ge", "Si", "Ge", "Si", "Si", "Si", "Ge", "Si", "Ge", "Ge", "Ge", "Ge", "Si", "Si", "Si", "Ge", "Ge", "Ge", "Si", "Si", "Si", "Ge", "Si", "Si", "Ge", "Si", "Si"], "positions_A": [[0.0, 0.0, 0.699], [1.94, 0.0, 2.097], [1.94, 1.94, 3.496], [0.0, 1.94, 4.894], [0.0, 0.0, 6.292], [1.94, 0.0, 7.691], [1.94, 1.94, 9.089], [0.0, 1.94, 10.487], [0.0, 3.879, 0.699], [1.94, 3.879, 2.097], [1.94, 5.819, 3.496], [0.0, 5.819, 4.894], [0.0, 3.879, 6.292], [1.94, 3.879, 7.691], [1.94, 5.819, 9.089], [0.0, 5.819, 10.487], [3.879, 0.0, 0.699], [5.819, 0.0, 2.097], [5.819, 1.94, 3.496], [3.879, 1.94, 4.894], [3.879, 0.0, 6.292], [5.819, 0.0, 7.691], [5.819, 1.94, 9.089], [3.879, 1.94, 10.487], [3.879, 3.879, 0.699], [5.819, 3.879, 2.097], [5.819, 5.819, 3.496], [3.879, 5.819, 4.894], [3.879, 3.879, 6.292], [5.819, 3.879, 7.691], [5.819, 5.819, 9.089], [3.879, 5.819, 10.487]]}, "structure_after_relaxing": {"cell_A": [[7.758, 0.0, 0.0], [0.0, 7.758, 0.0], [0.0, 0.0, 11.135]], "symbols": ["Ge", "Si", "Ge", "Ge", "Ge", "Ge", "Si", "Ge", "Si", "Si", "Si", "Ge", "Si", "Ge", "Ge", "Ge", "Ge", "Si", "Si", "Si", "Ge", "Ge", "Ge", "Si", "Si", "Si", "Ge", "Si", "Si", "Ge", "Si", "Si"], "positions_A": [[0.0, 0.0, 0.753], [1.957, -0.028, 2.114], [1.97, 1.954, 3.453], [-0.03, 1.97, 4.85], [0.0, -0.0, 6.267], [1.957, 0.031, 7.685], [1.97, 1.958, 9.073], [0.031, 1.97, 10.462], [0.0, 3.879, 0.748], [1.954, 3.907, 2.062], [1.97, 5.803, 3.454], [0.03, 5.788, 4.85], [-0.0, 3.879, 6.264], [1.954, 3.849, 7.626], [1.969, 5.802, 9.074], [-0.031, 5.788, 10.462], [3.879, 0.0, 0.694], [5.802, 0.028, 2.114], [5.788, 1.955, 3.454], [3.906, 1.969, 4.85], [3.879, -0.0, 6.208], [5.801, -0.031, 7.685], [5.789, 1.956, 9.074], [3.851, 1.969, 10.46], [3.879, 3.879, 0.695], [5.804, 3.852, 2.062], [5.789, 5.804, 3.453], [3.852, 5.789, 4.85], [3.879, 3.879, 6.211], [5.804, 3.909, 7.626], [5.789, 5.801, 9.073], [3.907, 5.789, 10.46]]}}, "superlattice_before_relaxing": {"cell_A": [[7.758, 0.0, 0.0], [0.0, 7.758, 0.0], [0.0, 0.0, 32.873]], "symbols": ["Si", "Si", "Si", "Si", "Si", "Si", "Si", "Si", "Si", "Si", "Si", "Si", "Si", "Si", "Si", "Si", "Si", "Si", "Si", "Si", "Si", "Si", "Si", "Si", "Si", "Si", "Si", "Si", "Si", "Si", "Si", "Si", "Si", "Si", "Si", "Si", "Si", "Si", "Si", "Si", "Si", "Si", "Si", "Si", "Si", "Si", "Si", "Si", "Ge", "Si", "Ge", "Ge", "Ge", "Ge", "Si", "Ge", "Si", "Si", "Si", "Ge", "Si", "Ge", "Ge", "Ge", "Ge", "Si", "Si", "Si", "Ge", "Ge", "Ge", "Si", "Si", "Si", "Ge", "Si", "Si", "Ge", "Si", "Si", "Ge", "Si", "Ge", "Ge", "Si", "Si", "Si", "Ge", "Ge", "Si", "Si", "Si", "Si", "Si", "Ge", "Si"], "positions_A": [[0.0, 0.0, 0.674], [1.94, 0.0, 2.021], [1.94, 1.94, 3.369], [0.0, 1.94, 4.716], [0.0, 0.0, 6.064], [1.94, 0.0, 7.411], [1.94, 1.94, 8.759], [0.0, 1.94, 10.106], [0.0, 0.0, 11.454], [1.94, 0.0, 12.801], [1.94, 1.94, 14.149], [0.0, 1.94, 15.497], [0.0, 3.879, 0.674], [1.94, 3.879, 2.021], [1.94, 5.819, 3.369], [0.0, 5.819, 4.716], [0.0, 3.879, 6.064], [1.94, 3.879, 7.411], [1.94, 5.819, 8.759], [0.0, 5.819, 10.106], [0.0, 3.879, 11.454], [1.94, 3.879, 12.801], [1.94, 5.819, 14.149], [0.0, 5.819, 15.497], [3.879, 0.0, 0.674], [5.819, 0.0, 2.021], [5.819, 1.94, 3.369], [3.879, 1.94, 4.716], [3.879, 0.0, 6.064], [5.819, 0.0, 7.411], [5.819, 1.94, 8.759], [3.879, 1.94, 10.106], [3.879, 0.0, 11.454], [5.819, 0.0, 12.801], [5.819, 1.94, 14.149], [3.879, 1.94, 15.497], [3.879, 3.879, 0.674], [5.819, 3.879, 2.021], [5.819, 5.819, 3.369], [3.879, 5.819, 4.716], [3.879, 3.879, 6.064], [5.819, 3.879, 7.411], [5.819, 5.819, 8.759], [3.879, 5.819, 10.106], [3.879, 3.879, 11.454], [5.819, 3.879, 12.801], [5.819, 5.819, 14.149], [3.879, 5.819, 15.497], [0.0, 0.0, 16.923], [1.957, 7.731, 18.285], [1.97, 1.954, 19.624], [7.728, 1.97, 21.02], [0.0, 0.0, 22.437], [1.957, 0.031, 23.856], [1.97, 1.958, 25.243], [0.031, 1.97, 26.633], [0.0, 3.879, 16.918], [1.954, 3.907, 18.232], [1.97, 5.803, 19.624], [0.03, 5.788, 21.02], [7.758, 3.879, 22.434], [1.954, 3.849, 23.796], [1.969, 5.802, 25.244], [7.727, 5.788, 26.633], [3.879, 0.0, 16.864], [5.802, 0.028, 18.284], [5.788, 1.955, 19.624], [3.906, 1.969, 21.02], [3.879, 0.0, 22.379], [5.801, 7.728, 23.856], [5.789, 1.956, 25.244], [3.851, 1.969, 26.631], [3.879, 3.879, 16.865], [5.804, 3.852, 18.232], [5.789, 5.804, 19.624], [3.852, 5.789, 21.02], [3.879, 3.879, 22.381], [5.804, 3.909, 23.796], [5.789, 5.801, 25.243], [3.907, 5.789, 26.631], [0.0, 0.0, 28.059], [1.957, 7.731, 29.42], [1.97, 1.954, 30.759], [7.728, 1.97, 32.156], [0.0, 3.879, 28.054], [1.954, 3.907, 29.367], [1.97, 5.803, 30.76], [0.03, 5.788, 32.156], [3.879, 0.0, 27.999], [5.802, 0.028, 29.42], [5.788, 1.955, 30.76], [3.906, 1.969, 32.156], [3.879, 3.879, 28.0], [5.804, 3.852, 29.367], [5.789, 5.804, 30.759], [3.852, 5.789, 32.156]]}, "superlattice_after_relaxing": {"cell_A": [[7.758, 0.0, 0.0], [0.0, 7.758, 0.0], [0.0, 0.0, 32.873]], "symbols": ["Si", "Si", "Si", "Si", "Si", "Si", "Si", "Si", "Si", "Si", "Si", "Si", "Si", "Si", "Si", "Si", "Si", "Si", "Si", "Si", "Si", "Si", "Si", "Si", "Si", "Si", "Si", "Si", "Si", "Si", "Si", "Si", "Si", "Si", "Si", "Si", "Si", "Si", "Si", "Si", "Si", "Si", "Si", "Si", "Si", "Si", "Si", "Si", "Ge", "Si", "Ge", "Ge", "Ge", "Ge", "Si", "Ge", "Si", "Si", "Si", "Ge", "Si", "Ge", "Ge", "Ge", "Ge", "Si", "Si", "Si", "Ge", "Ge", "Ge", "Si", "Si", "Si", "Ge", "Si", "Si", "Ge", "Si", "Si", "Ge", "Si", "Ge", "Ge", "Si", "Si", "Si", "Ge", "Ge", "Si", "Si", "Si", "Si", "Si", "Ge", "Si"], "positions_A": [[-0.0, -0.0, 0.682], [1.947, 0.005, 2.009], [1.943, 1.937, 3.368], [-0.002, 1.939, 4.71], [-0.0, -0.0, 6.06], [1.939, 0.0, 7.41], [1.94, 1.939, 8.76], [0.0, 1.938, 10.108], [-0.0, -0.0, 11.46], [1.938, -0.002, 12.813], [1.935, 1.946, 14.153], [0.005, 1.961, 15.508], [-0.0, 3.879, 0.692], [1.947, 3.874, 2.018], [1.943, 5.821, 3.359], [0.002, 5.819, 4.71], [-0.0, 3.879, 6.06], [1.939, 3.879, 7.411], [1.94, 5.819, 8.76], [-0.0, 5.82, 10.108], [-0.0, 3.879, 11.453], [1.938, 3.881, 12.802], [1.935, 5.813, 14.161], [-0.005, 5.798, 15.508], [3.879, -0.0, 0.648], [5.811, -0.006, 2.009], [5.816, 1.937, 3.359], [3.881, 1.939, 4.715], [3.879, -0.0, 6.063], [5.819, -0.0, 7.41], [5.819, 1.939, 8.76], [3.879, 1.938, 10.109], [3.879, -0.0, 11.463], [5.82, 0.002, 12.813], [5.823, 1.946, 14.161], [3.874, 1.962, 15.493], [3.879, 3.879, 0.656], [5.811, 3.885, 2.018], [5.815, 5.821, 3.368], [3.877, 5.819, 4.715], [3.879, 3.879, 6.063], [5.819, 3.88, 7.411], [5.819, 5.819, 8.76], [3.88, 5.82, 10.109], [3.879, 3.879, 11.456], [5.821, 3.878, 12.802], [5.823, 5.813, 14.153], [3.885, 5.797, 15.493], [-0.0, 0.0, 16.891], [1.948, 7.736, 18.274], [1.966, 1.956, 19.615], [7.726, 1.97, 21.015], [0.0, 0.0, 22.435], [1.958, 0.032, 23.855], [1.97, 1.959, 25.247], [0.032, 1.972, 26.64], [0.0, 3.879, 16.875], [1.946, 3.901, 18.212], [1.966, 5.801, 19.607], [0.033, 5.788, 21.015], [7.758, 3.879, 22.43], [1.955, 3.849, 23.794], [1.969, 5.802, 25.247], [7.727, 5.786, 26.64], [3.879, 0.0, 16.87], [5.811, 0.022, 18.274], [5.792, 1.957, 19.607], [3.908, 1.969, 21.006], [3.879, 0.0, 22.372], [5.8, 7.727, 23.855], [5.789, 1.957, 25.247], [3.851, 1.972, 26.638], [3.879, 3.879, 16.858], [5.812, 3.857, 18.212], [5.793, 5.802, 19.615], [3.85, 5.789, 21.006], [3.879, 3.879, 22.373], [5.803, 3.91, 23.794], [5.788, 5.8, 25.247], [3.907, 5.787, 26.638], [-0.0, -0.0, 28.065], [1.958, 7.729, 29.425], [1.973, 1.947, 30.769], [7.734, 1.945, 32.169], [-0.0, 3.879, 28.068], [1.955, 3.909, 29.386], [1.973, 5.81, 30.778], [0.025, 5.813, 32.169], [3.879, -0.0, 28.004], [5.8, 0.03, 29.425], [5.785, 1.948, 30.778], [3.901, 1.947, 32.179], [3.879, 3.879, 28.013], [5.803, 3.85, 29.386], [5.785, 5.811, 30.769], [3.858, 5.812, 32.179]]}, "run_times": ["r²SCAN+rVV10 relaxation of a strained layer in VASP, 2 runs (4 to 32 atoms): 111 to 1,188 s each on 16 vCPUs (AMD EPYC, Intel Xeon).", "r²SCAN and HSE06 levels of a strained layer in VASP, 2 runs (4 to 32 atoms): 34 to 1,405 s each on 16 vCPUs (Intel Xeon).", "r²SCAN levels of a strained layer, without and with spin–orbit coupling, in VASP, 2 runs (4 to 32 atoms): 35 to 678 s each on 16 vCPUs (AMD EPYC, Intel Xeon).", "r²SCAN relaxation of the superlattice in VASP (96 atoms): 398 s on 60 vCPUs (AMD EPYC)."]}